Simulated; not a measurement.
{"formula": "WMoS4", "space_group": "P-6m2", "property": "spin–orbit splittings at the band edges", "method": {"name": "r²SCAN with spin–orbit coupling", "program": "dft", "known_error": "In our tests on 11 semiconductors with no atom heavier than tellurium, r²SCAN's split-off energies were typically 5% under the measured ones (in Carrier and Wei, arXiv:cond-mat/0403409), while its gaps are usually too narrow, and its spin splittings have had only one test against measurement (Sakano et al., arXiv:1205.3005)."}, "notes": ["The bands, and so the gap, were made self-consistent with spin–orbit coupling, with no atom moved."], "caution": "The crystal's structure or ground state is in some doubt; see the notes after the results.", "values": {"r²SCAN_gap_without_the_coupling_eV": 1.0, "r²SCAN_gap_with_the_coupling_eV": 0.98, "valence_top_at": "Γ", "conduction_bottom_at": "K", "valence_spin_splitting_meV": 0, "valence_spin_splitting_coefficient_α_eV_Å": "under 0.05", "conduction_spin_splitting_meV": 2}, "measured": ["Measured on MoWS4 (alloy, P63/mmc): band gap 1.4 eV (photoluminescence at ambient conditions)."], "structure": {"cell": {"a": 3.171, "c": 12.464}, "sites": [["W", "1a", 0, 0, 0], ["Mo", "1d", "1/3", "2/3", 0.5], ["S", "2g", 0, 0, 0.3751], ["S", "2h", "1/3", "2/3", 0.1253]], "relaxed_in": "r²SCAN+rVV10", "starting_structure": "a calculated one from the Alexandria database"}, "ground_state": {"method": "r²SCAN+rVV10", "program": "dft", "energy_above_hull_meV_per_atom": 0, "magnetic_order": "none"}, "notes_on_the_results": {"notes": ["Without the coupling, neither edge is a threefold level that lies clear of the other bands, so no split-off energy is given.", "Spins at the valence edge: the band's two branches lie within 1 meV of each other. Near Γ they have no splitting that is linear in k, or one with a coefficient under 0.05 eV Å.", "Spins at the conduction edge: the band's two branches lie 2.2 meV apart. The edge is a valley away from the k-points at which time reversal makes them meet, so it has no linear coefficient.", "The remaining notes are on the crystal's structure and ground state.", "The crystal's relaxation began in space group P3m1 with 6 atoms in the primitive cell, and ended within 0.03 Å of the higher symmetry of space group P-6m2.", "At its size, the gap in r²SCAN+rVV10 is typically 20 to 40% too narrow, by our tests, and can be under half the real one."]}, "run_times": {"this_property": ["r²SCAN single point, 2 runs (6 atoms): 5 s (98 k-points) and 8 s (432 k-points) on 4 vCPUs (AMD EPYC).", "r²SCAN single point with band energies, 2 runs (6 atoms, 225 k-points): 5 s (bands at 17 k-points) and 13 s (bands at 179 k-points) on 4 vCPUs (AMD EPYC).", "r²SCAN+SOC single point with band energies (6 atoms, 225 k-points, with a search for the band edges over many further k-points): 13 s on 16 vCPUs (AMD EPYC).", "Together these used 5.5 vCPU-minutes."]}}